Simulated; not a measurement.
{"formula": "C16H20Cl2CuN8O6", "space_group": "P-1", "property": "band gap and magnetic moments under pressure", "method": {"name": "r²SCAN+rVV10, from cells of slightly less and more volume with the shape and atoms relaxed, at 0 K", "program": "dft", "known_error": "In our tests of r²SCAN on nine mostly stiff crystals without moments, the gap's dE/d ln V was on average 1.0 eV from the measured one and its dE/dP 7 meV per GPa, though a soft crystal's error per GPa can be many times that, and those tests say nothing of a magnet's slopes."}, "notes": ["Its molecules, chains or layers are only weakly bound to one another, so the modulus, and any slope per GPa, is rough.", "The remaining notes are on the crystal's structure and ground state.", "r²SCAN binds monovalent Cu in oxides too weakly against divalent Cu and the metal, by about 0.1 eV for each Cu atom in our test against measurement. So it makes Cu₂O unstable against CuO and Cu, though the real one is stable. r²SCAN binds monovalent Cu in halides too weakly against divalent Cu and the metal, by 0.3 to 0.5 eV for each Cu atom in our tests against measurement. So it makes the real CuCl, CuBr and CuI unstable, and halides with less Cu too stable.", "Without a U, the gap in r²SCAN+rVV10 of a compound with moments on an open d shell can be several times too narrow.", "r²SCAN+rVV10 can choose the wrong magnetic order, or give one to a crystal that really has none."], "caution": "Some of these results are doubtful; see the notes after them.", "values": {"gap_slope_with_pressure_meV_per_GPa": -31.6, "gap_slope_with_log_volume_eV": 0.54, "least_direct_gap_slope_with_log_volume_eV": 0.52, "log_moment_slope_with_log_volume": null, "hydrostatic_bulk_modulus_GPa": 17.1}, "structure": {"cell": {"a": 7.579, "b": 7.993, "c": 9.847, "alpha": 98.8, "beta": 103.18, "gamma": 118.6}, "sites": [["Cu", "1a", 0, 0, 0], ["C", "2i", 0.1068, 0.2625, 0.4947], ["C", "2i", 0.203, 0.6715, 0.2974], ["C", "2i", 0.2382, 0.3926, 0.2183], ["C", "2i", 0.3742, 0.3111, 0.2276], ["C", "2i", 0.379, 0.84, 0.7506], ["C", "2i", 0.411, 0.0483, 0.1485], ["C", "2i", 0.4143, 0.579, 0.6753], ["C", "2i", 0.4504, 0.2977, 0.6], ["O", "2i", 0.05, 0.2973, 0.1369], ["O", "2i", 0.3554, 0.6356, 0.0063], ["O", "2i", 0.3706, 0.1245, 0.5294], ["N", "2i", 0.2906, 0.1264, 0.1405], ["N", "2i", 0.2915, 0.6566, 0.6635], ["N", "2i", 0.3325, 0.3883, 0.5898], ["N", "2i", 0.3344, 0.5836, 0.3091], ["H", "2i", 0.011, 0.1724, 0.5529], ["H", "2i", 0.052, 0.3589, 0.464], ["H", "2i", 0.0929, 0.1625, 0.3991], ["H", "2i", 0.0617, 0.5785, 0.3235], ["H", "2i", 0.1509, 0.6705, 0.1846], ["H", "2i", 0.2763, 0.4936, 0.9537], ["H", "2i", 0.2805, 0.9043, 0.7433], ["H", "2i", 0.2973, 0.8222, 0.3731], ["H", "2i", 0.3432, 0.8993, 0.0762], ["H", "2i", 0.5041, 0.6754, 0.0481], ["Cl", "2i", 0.1452, 0.1682, 0.8389]], "relaxed_in": "r²SCAN+rVV10", "starting_structure": "a measured one from the Crystallography Open Database"}, "ground_state": {"method": "r²SCAN+rVV10", "program": "dft", "energy_above_hull_meV_per_atom": 189, "band_gap_eV": 1.43, "magnetic_order": "ferromagnetic", "kind_of_order_is_decided_in_this_method": false}, "notes_on_the_results": {"notes": ["With 2% less and more volume (steps of 0.02 in ln V), and the shape and atoms relaxed, in the same magnetic order, the pressure changes by +0.37 and −0.31 GPa, which is a bulk modulus of 17.1 GPa. Each 1% of volume changes a by 0.43%, b by 0.25% and c by 0.51%, and the angles too.", "The r²SCAN+rVV10 gap changes by −9 meV when squeezed and by +13 meV when stretched, so dE/d ln V is 0.54 eV and dE/dP is −31.6 meV per GPa.", "The least direct gap changes by −8 meV when squeezed and by +12 meV when stretched, so its dE/d ln V is 0.52 eV and its dE/dP is −30.1 meV per GPa.", "The moments are too weak for a slope, at 0.022 μB per atom. From the squeezed cell to the stretched one, the integral of the spin density's size is 0.022, 0.022 and 0.022 μB per atom.", "A slope of under 1 eV in the volume is within the method's error, so even its sign is unsure.", "The remaining notes are on the crystal's structure and ground state.", "Its volume ends 7% smaller than in the measured structure from which it began. The calculation leaves out thermal and zero-point expansion.", "The magnetic order is undecided, since the lowest states are too close to rank with confidence. The spins lie 7.6 Å or more apart and hardly couple, so they would be paramagnetic at all but the lowest temperatures."]}, "run_times": {"this_property": ["r²SCAN+rVV10 relaxation in a fixed cell, 11 runs (53 atoms, 100 k-points, spin-polarised): from 44 s (1 step) to 6.4 min (9 steps) on 16 vCPUs (Intel Xeon), summing to 44 min.", "r²SCAN+rVV10 single point with band energies, 3 runs (53 atoms, 100 k-points, bands at 54 k-points, spin-polarised): 87 s to 3.0 min each on 16 vCPUs (Intel Xeon), summing to 6.0 min.", "Together these used 13 vCPU-hours."]}}